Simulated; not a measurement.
{"property": "formation energy and charge levels of a defect in a 2D semiconductor or insulator", "host": "monolayer SnSe (puckered)", "formula": "SnSe", "defect": "a vacancy on a site of Sn beside a vacancy on a site of Se across the layer", "symbol": "v_Sn–v_Se(across)", "series": ["Atoms on a site of Sn, beside a vacancy on a site of Se across the layer, in monolayer SnSe, with what is put in changing", "Monolayers with a vacancy on the site of a cation beside a vacancy on the site of an anion across the layer, with the host changing"], "method": "Plane-wave PAW DFT in our DFT code, on a free-standing monolayer that repeats only in its plane, with no symmetry and no vibrations. r²SCAN+rVV10 made 76 rough relaxations in a cell of 48 sites at one k-point, from different sites, remade bonds, random moves and net spins, and from the lowest neutral shapes among 120 relaxations in a learned potential. The search had no starts from the learned potential PET-MAD. In 3,051 other cases its starts gave a neutral form over 0.1 eV (4% of a typical gap) below the other first starts' in 1.0%, and such a form of another defect in 2.4%. That test covered only neutral states. r²SCAN+rVV10 relaxed the lowest few at each charge in the main cell of 100 sites at Γ, and HSE06, which has no dispersion here, relaxed the lowest few of those, and each charge's shape at the next. r²SCAN+rVV10 also tried HSE06's lowest. rev-vdW-DF2 relaxed only r²SCAN+rVV10's lowest, or failing that HSE06's. Each of these three functionals has its own lattice, which is held. Forces were brought under 0.025 eV/Å. The charges from −2 to +2 were tried. The screened hybrid is a single point on HSE06's structure. It is r²SCAN with a share of exact exchange that follows the sheet's calculated screening, from 7% at short range to 100% at long range. Spin–orbit coupling is only in the values that name it, which are single points with any moment along the normal. Each listed charge's lowest state in the main cell was tested by our DFT code's search for lower electronic states. A charged cell is corrected to a lone defect by our own form of the dielectric-slab correction (after Komsa and others, Phys. Rev. X 4, 031044), with r²SCAN+rVV10's static polarisabilities and the far atoms' potentials.", "lab_check_and_known_error": "This kind missed its lab check for levels, sites and ionisation energies, and passed it for the type of doping. The levels were measured by tunnelling in Mo and W dichalcogenides on substrates, while these sheets are free, and are themselves uncertain by 0.1 to 0.35 eV. With spin–orbit shifts added, HSE06's one-electron levels missed 21 measured depths by 0.30 eV on average (14% of the gap, against a mark of 10%), mostly by being shallower, and ordered 87% of clearly different pairs rightly. Its charge transition levels missed 12 by 0.29 eV (15%), the screened hybrid's by 0.27 (14%), and both ordered only 55% rightly. HSE06 had the measured type of doping in 24 of 26 cases, and the site, shape or spin in 10 of 14, some of them measured on thicker crystals, and two hosts' ionisation energies missed by 3% on average. Before doubtful measurements were set aside those were 25 of 29, 10 of 15 and, for three hosts, 6%. No formation energy was checked against a measurement. In r²SCAN+rVV10, and mostly in Mo and W dichalcogenides, a cell about twice as large moved formation energies and levels by 0.02 eV on average (under 1% of the mean energy or gap), though a shallow carrier's can move by 0.2. In that functional VASP repeated 49 formation energies to 0.02 eV on average (0.7% of their mean size), and 99 levels to under 0.01 eV (0.3% of the gap). In 59 cases from across this kind, a search with three times the starts found an HSE06 state that was over 0.1 eV lower (4% of a typical gap) at 10 of 195 charges, by up to 0.85 eV, though at none in a Mo or W dichalcogenide.", "definitions": "A defect counts as named while its guests stay near their sites and no other atom leaves its own by most of a bond. Other defects of the same atoms, such as swaps, weren't searched in full. Charge transition levels are thermodynamic, between the lowest shapes and spins found at each charge, and include the weakly screened energy of charging a sheet in vacuum. Of the band gaps, only the screened hybrid's and G₀W₀'s have that energy too, so a level just beyond another method's edge (a negative depth) can be inside a free sheet's gap. The screened hybrid's depths can be a few tenths of an eV too large, as its gap is mostly wider than G₀W₀'s and lacks spin–orbit coupling. A substrate or a dielectric would narrow the gap, and make donors and acceptors shallower. A carrier spreads over the cell if its mean weight on the outer half of the atoms is over 60% of that on all. A charge that is only such a carrier isn't counted, and a method that doesn't hold a charge has no value for its levels. A defect that is positive at mid-gap acts as a donor, and one that is negative as an acceptor, while a neutral one may still be a deep trap. There two charges are given where a level lies within 0.1 eV, and a neutral defect's spread carrier counts as given up. The screening length is 2π times the in-plane polarisability. One-electron levels are Kohn–Sham eigenvalues above that method's valence band, aligned by the far atoms with no charge correction. They're among the ten bands on either side of the last filled one, less those that spread over the cell. Without spin or spin–orbit coupling each holds two electrons. HSE06's solid reservoirs have r²SCAN+rVV10's cells, which are scaled to its own minimum unless they hold layers, chains or molecules. In a limit that is rich in one of the host's elements, the monolayer sets the other's, and no further compound is considered. A method in which the monolayer is unstable against its elements has no such limits. Heights count from the bent sheet, and nearest atoms are in Å from the defect's middle, with z along the normal. Moments are Hirshfeld's. A small v is a vacancy.", "notes": ["v_Sn–v_Se(across)(+2) fits the model of its charge poorly, so its correction is less sure.", "v_Sn–v_Se(across)(-2) bends or strains the whole cell, so its energy depends on the cell's size.", "v_Sn–v_Se(across)(-2) fits the model of its charge poorly, so its correction is less sure.", "In the screened hybrid the charge +2 is stable over less than 0.15 eV, which is within the method's error.", "In HSE06 the charge -2 is stable over less than 0.15 eV, which is within the method's error."], "host_values": {"lattice_constants_Å": {"HSE06": [4.196, 4.51], "r²SCAN+rVV10": [4.168, 4.492], "rev-vdW-DF2": [4.267, 4.393]}, "bonds_in_HSE06_Å": {"Sn–Se": [2.69, 2.82]}, "band_gap_eV": {"HSE06": 1.6, "screened hybrid": 2.19, "r²SCAN+rVV10": 1.39, "rev-vdW-DF2": 1.01, "r²SCAN+rVV10 with spin–orbit coupling": 1.3, "G₀W₀ from r²SCAN, on HSE06's structure": 2.22}, "valence_band_from_the_vacuum_eV": {"HSE06": -4.77, "screened hybrid": -5.08, "r²SCAN+rVV10": -4.65, "rev-vdW-DF2": -4.53, "r²SCAN+rVV10 with spin–orbit coupling": -4.64}, "static_screening_length_in_r²SCAN+rVV10_Å": 116.7, "carriers_trapped_by_the_perfect_sheet": {"about": "In the same cells and methods, the sheet with no defect was searched for a pair of holes or of electrons that traps itself, from joined atoms and broken bonds, and in HSE06 for a single carrier, from a few distortions. A positive depth means that they are lower trapped than in the band, and a negative one that the state is metastable. No barrier to trapping was calculated, and none of this was checked against a measurement.", "states": [{"carriers": "two electrons", "structure_in_HSE06": "Of the host's atoms, these have drawn together: Se–Sn from 3.37 to 2.87 Å, Se–Sn from 3.37 to 2.95 Å and Sn–Sn from 4.20 to 3.13 Å. Of the host's atoms, these have drawn apart: Se–Sn from 2.82 to 3.43 Å (×2). The sheet bends by 0.4 Å across the cell.", "transition": "(0/-2)", "below_the_conduction_band_eV": {"HSE06": -0.22, "screened hybrid": 0.1, "r²SCAN+rVV10": -0.31}}]}, "formation_energy_eV_per_formula_unit": {"HSE06": -0.79, "r²SCAN+rVV10": -0.65, "rev-vdW-DF2": -0.69}}, "formation_energy_when_neutral_eV": {"from α-Sn and solid Se (P3_121)": {"HSE06": 1.69, "r²SCAN+rVV10": 1.76, "rev-vdW-DF2": 1.76}, "Sn-rich": {"HSE06": 0.9, "r²SCAN+rVV10": 1.11, "rev-vdW-DF2": 1.07}, "Se-rich": {"HSE06": 0.9, "r²SCAN+rVV10": 1.11, "rev-vdW-DF2": 1.07}}, "energy_to_part_it_into_its_two_neutral_defects_eV": {"HSE06": 1.7, "r²SCAN+rVV10": 1.74, "rev-vdW-DF2": 1.66}, "charge_with_the_Fermi_level_at_mid_gap": {"HSE06": "0", "screened hybrid": "0", "r²SCAN+rVV10": "0", "rev-vdW-DF2": "0"}, "charges_stable_within_the_gap": {"HSE06": [0, -1, -2], "screened hybrid": [2, 0, -1, -2]}, "charge_transition_levels": [{"transition": "(+2/+1)", "caution": "Some of these results are doubtful; see the notes after them.", "from_the_vacuum_eV": {"HSE06": -4.82, "screened hybrid": -4.94}, "above_the_valence_band_eV": {"HSE06": -0.05, "screened hybrid": 0.14}, "below_the_conduction_band_eV": {"HSE06": 1.65, "screened hybrid": 2.05}, "notes_on_the_results": {"caution": ["At the charge +2 the carrier is lower when spread over the cell in r²SCAN+rVV10, where a higher state that holds it is counted. In HSE06 the charge +1 is never the lowest (negative U)."]}}, {"transition": "(+1/0)", "from_the_vacuum_eV": {"HSE06": -4.94, "screened hybrid": -5.05}, "above_the_valence_band_eV": {"HSE06": -0.16, "screened hybrid": 0.03}, "below_the_conduction_band_eV": {"HSE06": 1.76, "screened hybrid": 2.16}, "notes_on_the_results": {"caution": ["In HSE06 the charge +1 is never the lowest (negative U)."]}}, {"transition": "(0/-1)", "from_the_vacuum_eV": {"HSE06": -3.36, "screened hybrid": -3.46, "r²SCAN+rVV10": -3.47, "rev-vdW-DF2": -3.49, "r²SCAN+rVV10 with spin–orbit coupling": -3.49}, "above_the_valence_band_eV": {"HSE06": 1.41, "screened hybrid": 1.62, "r²SCAN+rVV10": 1.18, "rev-vdW-DF2": 1.05, "r²SCAN+rVV10 with spin–orbit coupling": 1.16}, "below_the_conduction_band_eV": {"HSE06": 0.19, "screened hybrid": 0.57, "r²SCAN+rVV10": 0.2, "rev-vdW-DF2": -0.04, "r²SCAN+rVV10 with spin–orbit coupling": 0.14}}, {"transition": "(-1/-2)", "caution": "Some of these results are doubtful; see the notes after them.", "from_the_vacuum_eV": {"HSE06": -3.2, "screened hybrid": -3.26, "r²SCAN+rVV10": -3.2, "rev-vdW-DF2": -3.33, "r²SCAN+rVV10 with spin–orbit coupling": -3.22}, "above_the_valence_band_eV": {"HSE06": 1.58, "screened hybrid": 1.83, "r²SCAN+rVV10": 1.45, "rev-vdW-DF2": 1.21, "r²SCAN+rVV10 with spin–orbit coupling": 1.42}, "below_the_conduction_band_eV": {"HSE06": 0.02, "screened hybrid": 0.37, "r²SCAN+rVV10": -0.06, "rev-vdW-DF2": -0.19, "r²SCAN+rVV10 with spin–orbit coupling": -0.12}, "notes_on_the_results": {"caution": ["At the charge -2 the same atoms were 0.5 eV lower as another defect, in r²SCAN+rVV10's rough search, which isn't counted."]}}, {"transition": "(+2/0)", "caution": "Some of these results are doubtful; see the notes after them.", "from_the_vacuum_eV": {"HSE06": -4.88, "screened hybrid": -5.0, "r²SCAN+rVV10": -4.99, "r²SCAN+rVV10 with spin–orbit coupling": -5.0}, "above_the_valence_band_eV": {"HSE06": -0.11, "screened hybrid": 0.09, "r²SCAN+rVV10": -0.34, "r²SCAN+rVV10 with spin–orbit coupling": -0.36}, "below_the_conduction_band_eV": {"HSE06": 1.71, "screened hybrid": 2.11, "r²SCAN+rVV10": 1.73, "r²SCAN+rVV10 with spin–orbit coupling": 1.66}, "notes_on_the_results": {"caution": ["At the charge +2 the carrier is lower when spread over the cell in r²SCAN+rVV10, where a higher state that holds it is counted."]}}], "agreement_of_the_methods": "HSE06, r²SCAN+rVV10 and rev-vdW-DF2 agree on the sign of the formation energy from the elements, and span 0.07 eV, or 4% of the largest. HSE06, screened hybrid, r²SCAN+rVV10 and rev-vdW-DF2 agree on its charge at mid-gap. From the vacuum, the 2 functionals' (+2/+1) levels span 0.12 eV, or 8% of HSE06's gap. From the vacuum, the 2 functionals' (+1/0) levels span 0.11 eV, or 7% of HSE06's gap. From the vacuum, the 4 functionals' (0/-1) levels span 0.13 eV, or 8% of HSE06's gap. From the vacuum, the 4 functionals' (-1/-2) levels span 0.13 eV, or 8% of HSE06's gap. From the vacuum, the 3 functionals' (+2/0) levels span 0.12 eV, or 8% of HSE06's gap.", "states": [{"charge": 2, "method": "HSE06", "net_spin_μB": 0, "structure": "A site of Sn is empty, and around it Se–Se is 4.94 Å, against 4.20 Å in the perfect sheet. A site of Se is empty, and around it Sn–Sn is 4.59 Å, against 4.20 Å in the perfect sheet. The two sites are 2.70 Å apart. Of the host's atoms, these have drawn together: Se–Sn from 3.37 to 2.55 Å, Se–Sn from 3.37 to 2.82 Å and Se–Sn from 3.37 to 2.87 Å. The sheet bends by 0.3 Å across the cell.", "one_electron_levels_in_the_gap_eV": {"HSE06": ["1.33: empty, 56% on Se, 44% on Sn"], "r²SCAN+rVV10 with spin–orbit coupling": ["0.86 (×2): empty"]}, "charge_correction_eV": 1.66, "nearest_atoms": ["Se -2.15 -2.28 1.18", "Sn -2.30 2.36 -1.30", "Sn 2.29 2.37 -1.30", "Sn 2.04 -2.39 -1.19", "Se 2.05 2.42 1.35", "Se -2.06 2.43 1.35", "Sn -2.14 -2.54 -1.46", "Se 2.76 -2.72 1.47", "Sn -4.08 -0.29 1.45", "Se -4.15 0.29 -1.20"], "next_states_found": [{"higher_by_eV": {"HSE06": 0.03}, "net_spin_μB": 0, "structure": "One Sn lies 0.73 Å inwards and 1.25 Å sideways from a site of Sn, with 3 Se at 2.69, 2.75 and 2.79 Å. A site of Sn is empty, and around it Se–Se is 4.30 Å, against 4.20 Å in the perfect sheet. A site of Se is empty. Of the host's atoms, these have drawn together: Se–Sn from 3.37 to 2.62 Å, Se–Sn from 3.37 to 2.86 Å and Se–Sn from 3.37 to 2.91 Å. Of the host's atoms, these have drawn apart: Se–Sn from 2.82 to 3.30 Å. The sheet bends by 0.4 Å across the cell."}]}, {"charge": 1, "method": "HSE06", "net_spin_μB": 1, "structure": "A site of Sn is empty, and around it Se–Se is 4.60 Å, against 4.20 Å in the perfect sheet. A site of Se is empty, and around it Sn–Sn is 4.61 Å, against 4.20 Å in the perfect sheet. The two sites are 2.70 Å apart. Of the host's atoms, these have drawn together: Se–Sn from 3.37 to 2.82 Å, Se–Sn from 3.37 to 2.83 Å, Se–Sn from 3.37 to 2.86 Å and Se–Sn from 3.37 to 2.96 Å. The sheet bends by 0.2 Å across the cell.", "largest_moments_μB": ["Sn 0.24", "Se 0.20", "Se 0.15", "Se 0.07", "Se 0.05"], "one_electron_levels_in_the_gap_eV": {"HSE06": ["0.49: down, empty, 61% on Se, 39% on Sn"]}, "charge_correction_eV": 0.4, "nearest_atoms": ["Se -2.19 -2.27 1.22", "Sn 2.30 2.36 -1.26", "Sn -2.32 2.36 -1.24", "Se 2.41 -2.40 1.28", "Se 2.06 2.43 1.39", "Se -2.08 2.44 1.40", "Sn 2.08 -2.44 -1.39", "Sn -2.15 -2.52 -1.42", "Sn -4.13 -0.30 1.48"]}, {"charge": 0, "method": "HSE06", "net_spin_μB": 0, "structure": "One Sn lies 0.82 Å inwards and 1.30 Å sideways from a site of Sn, with 3 Se at 2.68 and 2.77 (×2) Å. A site of Sn is empty, and around it Se–Se is 4.08 Å, against 4.20 Å in the perfect sheet. A site of Se is empty. Of the host's atoms, these have drawn together: Se–Sn from 3.37 to 2.87 Å and Se–Sn from 3.37 to 2.95 Å. The sheet bends by 0.2 Å across the cell.", "Bader_charges_e": ["Sn +0.85"], "one_electron_levels_in_the_gap_eV": {"HSE06": [], "r²SCAN+rVV10 with spin–orbit coupling": []}, "nearest_atoms": ["Sn 0.63 0.15 -0.52", "Se 0.90 -2.25 0.85", "Se 1.20 1.65 1.62", "Se 3.25 -0.44 -1.19", "Se -3.09 -2.96 1.28", "Sn -3.19 1.55 -1.29", "Se -2.95 1.63 1.36", "Se -0.84 3.90 -1.06", "Se 3.27 3.92 -1.11", "Sn -3.02 -3.18 -1.36", "Sn 1.19 -3.23 -1.66", "Sn 3.31 -0.94 1.47", "Sn 5.31 1.45 -1.38", "Sn -5.06 -1.03 1.47"], "next_states_found": [{"higher_by_eV": {"HSE06": 0.0}, "net_spin_μB": 0, "structure": "A site of Sn is empty, and around it Se–Se is 4.47 Å, against 4.20 Å in the perfect sheet. A site of Se is empty, and around it Sn–Sn is 4.60 Å, against 4.20 Å in the perfect sheet. The two sites are 2.70 Å apart. Of the host's atoms, these have drawn together: Se–Sn from 3.37 to 2.84 Å (×2) and Se–Sn from 3.37 to 2.95 Å (×2). The sheet bends by 0.2 Å across the cell."}]}, {"charge": -1, "method": "HSE06", "net_spin_μB": 1, "structure": "One Sn lies 0.80 Å from the sheet's middle plane, bridging two atoms, with 2 Se at 2.69 and 2.76 Å. A site of Sn is empty, and around it Se–Se is 3.99 Å, against 4.20 Å in the perfect sheet. A site of Se is empty. A site of Sn is empty, and around it Se–Se is 4.23 Å, against 3.95 Å in the perfect sheet. Of the host's atoms, these have drawn together: Se–Sn from 3.37 to 2.92 Å. The sheet bends by 0.2 Å across the cell.", "largest_moments_μB": ["Sn 0.36", "Sn 0.26", "Se 0.05"], "Bader_charges_e": ["Sn +0.70"], "one_electron_levels_in_the_gap_eV": {"HSE06": ["0.62: up, filled, 71% on Sn, 30% on Se", "1.42: down, empty, 72% on Sn, 28% on Se"], "r²SCAN+rVV10 with spin–orbit coupling": ["0.54: filled", "1.15: empty"]}, "charge_correction_eV": 0.45, "nearest_atoms": ["Sn 0.46 0.17 -0.75", "Se 0.81 -2.17 0.68", "Sn -2.71 1.18 -1.07", "Se 1.17 1.60 1.41", "Se 3.45 -0.61 -1.39", "Se -3.01 -3.04 1.45", "Se 3.31 3.89 -1.26", "Sn -2.93 -3.14 -1.20", "Se -0.87 3.85 -1.08", "Se -2.95 1.72 1.52", "Sn 1.16 -3.23 -1.77", "Sn 3.27 -0.92 1.26", "Sn 3.28 3.47 1.38", "Se -4.95 -0.59 -1.04", "Sn -4.98 -1.09 1.61"], "next_states_found": [{"higher_by_eV": {"HSE06": 0.05}, "net_spin_μB": 1, "structure": "One Se lies 0.75 Å inwards and 1.16 Å sideways from a site of Se, with 3 Sn at 2.69 and 2.76 (×2) Å. One Sn lies 0.46 Å inwards and 1.31 Å sideways from a site of Sn, with 2 Se at 2.69 and 2.77 Å and 1 Sn at 3.26 Å. From it, that site's other neighbours are 1 Se at 3.42 Å. A site of Sn is empty. A site of Se is empty. Of the host's atoms, these have drawn together: Se–Sn from 3.37 to 2.81 Å, Se–Sn from 3.37 to 2.82 Å, Se–Sn from 3.37 to 2.83 Å, Se–Sn from 3.37 to 2.87 Å and Se–Sn from 3.37 to 2.89 Å, among others. Of the host's atoms, these have drawn apart: Se–Sn from 2.82 to 3.31 Å, Se–Sn from 2.82 to 3.34 Å, Se–Sn from 2.82 to 3.41 Å and Se–Sn from 2.82 to 3.48 Å. The sheet bends by 0.3 Å across the cell."}, {"higher_by_eV": {"HSE06": 0.09}, "net_spin_μB": 1, "structure": "A site of Sn is empty, and around it Se–Se is 4.33 Å, against 4.20 Å in the perfect sheet. A site of Se is empty, and around it Sn–Sn is 3.61 Å, against 4.20 Å in the perfect sheet. The two sites are 2.70 Å apart. The sheet bends by 0.2 Å across the cell."}]}, {"charge": -2, "method": "HSE06", "net_spin_μB": 0, "structure": "One Se lies 0.67 Å inwards and 1.09 Å sideways from a site of Se, with 3 Sn at 2.66, 2.75 and 2.81 Å. One Sn lies 0.13 Å inwards and 1.17 Å sideways from a site of Se, with 2 Se at 2.77 and 2.81 Å and 1 Sn at 3.07 Å. A site of Sn is empty. A site of Sn is empty, and around it Se–Se is 4.12 Å, against 3.95 Å in the perfect sheet. Of the host's atoms, these have drawn together: Se–Sn from 3.37 to 2.77 Å, Se–Sn from 3.37 to 2.81 Å, Se–Sn from 3.37 to 2.83 Å, Se–Sn from 3.37 to 2.87 Å and Se–Sn from 3.37 to 2.90 Å (×2). Of the host's atoms, these have drawn apart: Se–Sn from 2.82 to 3.35 Å, Se–Sn from 2.82 to 3.38 Å and Se–Sn from 2.82 to 3.58 Å. The sheet bends by 0.3 Å across the cell.", "Bader_charges_e": ["Se -0.87", "Sn +0.44"], "one_electron_levels_in_the_gap_eV": {"HSE06": ["0.74: filled, 77% on Sn, 23% on Se"], "r²SCAN+rVV10 with spin–orbit coupling": ["0.73 (×2): filled"]}, "charge_correction_eV": 1.78, "nearest_atoms": ["Se 0.01 -1.21 0.46", "Sn -0.36 1.03 -1.19", "Se 0.75 2.38 0.96", "Sn 2.35 0.07 1.10", "Sn 0.62 -2.27 -1.90", "Sn -3.20 2.18 -1.23", "Se -3.46 -2.15 1.52", "Sn 2.73 -4.42 1.28", "Se 3.10 0.05 -1.49", "Sn -3.33 -2.20 -1.14", "Sn -1.22 -4.48 1.29", "Se -1.30 4.72 -1.25", "Se 2.93 4.76 -1.45", "Se -3.45 2.70 1.40", "Se -1.32 -4.26 -1.37", "Se 2.73 -3.96 -1.37", "Sn 2.80 4.24 1.17", "Se -5.39 0.24 -1.05", "Sn -5.42 -0.18 1.59"], "next_states_found": [{"higher_by_eV": {"HSE06": 0.05}, "net_spin_μB": 0, "structure": "A site of Sn is empty, and around it Se–Se is 4.30 Å, against 4.20 Å in the perfect sheet. A site of Se is empty, and around it Sn–Sn is 3.11 Å, against 4.20 Å in the perfect sheet. The two sites are 2.70 Å apart. Of the host's atoms, these have drawn together: Se–Sn from 3.37 to 2.88 Å, Se–Sn from 3.37 to 2.95 Å and Sn–Sn from 4.20 to 3.11 Å. Of the host's atoms, these have drawn apart: Se–Sn from 2.82 to 3.67 Å."}]}], "lowest_neutral_shapes_of_the_search": [{"method": "r²SCAN+rVV10, roughly, in the small cell", "above_the_lowest_eV": 0.0, "net_spin_μB": 0, "structure": "One Sn lies 0.87 Å inwards and 1.30 Å sideways from a site of Sn, with 3 Se at 2.69 and 2.77 (×2) Å. A site of Sn is empty, and around it Se–Se is 3.87 Å, against 4.17 Å in the perfect sheet. A site of Se is empty. Of the host's atoms, these have drawn together: Se–Sn from 3.36 to 2.85 Å."}, {"method": "r²SCAN+rVV10, roughly, in the small cell", "above_the_lowest_eV": 0.14, "net_spin_μB": 0, "structure": "A site of Sn is empty, and around it Se–Se is 4.15 Å, against 4.17 Å in the perfect sheet. A site of Se is empty, and around it Sn–Sn is 4.50 Å, against 4.17 Å in the perfect sheet. The two sites are 2.70 Å apart. Of the host's atoms, these have drawn together: Se–Sn from 3.36 to 2.82 Å and Se–Sn from 3.36 to 2.85 Å."}, {"method": "r²SCAN+rVV10, roughly, in the small cell", "above_the_lowest_eV": 0.43, "net_spin_μB": 0, "structure": "One Sn lies 0.86 Å inwards and 1.15 Å sideways from a site of Sn, with 3 Se at 2.64, 2.83 and 2.94 Å. From it, that site's other neighbours are 1 Se at 3.52 Å. A site of Sn is empty, and around it Se–Se is 4.16 Å, against 4.17 Å in the perfect sheet. A site of Se is empty. Of the host's atoms, these have drawn together: Se–Sn from 3.36 to 2.78 Å, Se–Sn from 3.36 to 2.83 Å, Se–Sn from 3.36 to 2.90 Å and Se–Sn from 3.36 to 2.92 Å. Of the host's atoms, these have drawn apart: Se–Sn from 2.81 to 3.32 Å, Se–Sn from 2.81 to 3.37 Å and Se–Sn from 2.81 to 3.81 Å."}], "run_times": ["r²SCAN+rVV10 single point in our DFT code (48 atoms): 23 s on 4 vCPUs (AMD EPYC).", "r²SCAN+rVV10 rough relaxations of the search, up to eight in turn, in our DFT code, 15 runs (46 atoms): 55 to 1,778 s each on 4 vCPUs (AMD EPYC 9755).", "relaxations with a learned potential, and not DFT (46 atoms): 7 s on one shared H100.", "r²SCAN+rVV10 single point in our DFT code, 6 runs (98 to 100 atoms): 43 to 220 s each on 16 vCPUs (AMD EPYC, AMD EPYC 9755).", "r²SCAN+rVV10 relaxation in our DFT code, 14 runs (98 atoms): 156 to 666 s each on 16 vCPUs (AMD EPYC 9755, Intel Xeon 6975P-C).", "HSE06 single point in our DFT code (100 atoms): 12 s on one H200.", "HSE06 relaxation in our DFT code, 18 runs (98 atoms): 14 to 41 s each on one H100.", "HSE06 search for a lower electronic state in our DFT code, 9 runs (98 atoms): 33 to 45 s each on one H100.", "r²SCAN+rVV10 search for a lower electronic state in our DFT code, 5 runs (98 atoms): 317 to 661 s each on 16 vCPUs (AMD EPYC 9755).", "screened hybrid single point in our DFT code (100 atoms): 36 s on one H200.", "screened hybrid single point with a search for a lower electronic state in our DFT code, 5 runs (98 atoms): 44 to 126 s each on one H100.", "rev-vdW-DF2 single point in our DFT code (100 atoms): 33 s on 16 vCPUs (AMD EPYC).", "rev-vdW-DF2 relaxation with a search for a lower electronic state in our DFT code, 5 runs (98 atoms): 137 to 524 s each on 16 vCPUs (AMD EPYC 9755, Intel Xeon 6975P-C).", "r²SCAN+rVV10 spin–orbit single point in our DFT code (100 atoms): 15 s on one H200.", "r²SCAN+rVV10 spin–orbit single point with a search for a lower electronic state in our DFT code, 4 runs (98 atoms): 14 to 34 s each on one H100."]}